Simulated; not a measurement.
{"formula": "In3AlN4", "space_group": "Cm", "property": "vacancy", "of": {"defect": "In vacancy", "site": ["In", "2a", 0, 0, 0], "charge": 0}, "method": {"name": "r²SCAN supercell, relaxed in a fixed cell", "program": "dft", "known_error": "In 25 pure metals the vacancy's energy was 0.3 eV from the measured one on average and up to 1.1 eV off, and five vacancies other than O's in compounds with a gap were 0.2 to 1.1 eV too low; no alloy or metallic compound was checked, and of magnetic compounds only two oxides, whose O vacancies were 0.3 and 0.9 eV too high."}, "notes": ["It is in a supercell of 72 atoms that repeats every 10.3 Å.", "In the compound the chemical potential of In is at most its element's, and wherever it is lower, the vacancy costs less by as much.", "This functional tends to spread electrons that may really be localised, with a distortion and a deep level, and no starting structure was made to localise a single one.", "Only the neutral defect was calculated, though in a crystal with a gap a charged one may cost less.", "An element's sites are numbered in the order in which the structure lists them."], "values": {"formation_energy_with_its_atom_put_in_its_element_eV": 4.78, "the_same_with_no_atom_moved_eV": 6.64, "element_as": "tetragonal In (space group I4/mmm)", "change_of_net_moment_muB": null}, "structure": {"cell": {"a": 12.596, "b": 3.421, "c": 5.952, "beta": 117.86}, "sites": [["In", "2a", 0, 0, 0], ["In", "2a", 0.2424, 0, 0.9055], ["In", "2a", 0.4867, 0, 0.4897], ["Al", "2a", 0.7442, 0, 0.4169], ["N", "2a", 0.1964, 0, 0.2227], ["N", "2a", 0.4326, 0, 0.0973], ["N", "2a", 0.6818, 0, 0.6555], ["N", "2a", 0.9157, 0, 0.5901]], "relaxed_in": "r²SCAN", "starting_structure": "an ordered model of a disordered alloy, made by putting other elements into a structure from the Materials Project or the Crystallography Open Database and relaxing it with the learned potential PET-OMat"}, "ground_state": {"method": "r²SCAN", "program": "dft", "energy_above_hull_meV_per_atom": 69, "magnetic_order": "none"}, "notes_on_the_results": {"notes": ["Of the sites that DFT relaxed, the cheapest is In1.", "Relaxing moves the nearest atoms: 4 N by between 1.52 Å inwards and 0.36 Å outwards. That counts only the distance from the site, and the whole move is up to 2.28 Å. The distances that shorten by 0.4 Å or more, to under 3.6 Å, are 2 N–N from 3.41 to 1.38 Å, 1 In–In from 3.45 to 3.00 Å, 1 In–N from 3.24 to 2.69 Å, 2 In–N from 4.00 to 3.14 Å, 2 In–N from 5.26 to 3.16 Å, 1 In–N from 4.02 to 3.30 Å and 6 more, which may include new bonds.", "It has no moment in this cell, where both spins share an odd number of electrons equally, though a lone vacancy would have at least one unpaired. A state with 1.0 μB lies 0.25 eV lower in this cell. It was set aside, since it lies higher once each has its estimated correction for band filling. That estimate is rough for such a vacancy, so its moment is unsure. The crystal's gap in r²SCAN is 0.73 eV, and the vacancy leaves 2.0 electrons in it, about 0.5 eV above the valence band, and 1.0 electrons in the conduction band or near it. Further filled levels lie up to about 0.2 eV above the valence band. Electrons or holes crowd the band of so small a cell, and an estimate of that, 0.80 eV, has been taken off the energy. Even so, the vacancy's energy can lie 0.5 eV from a lone one's.", "A learned potential (PET-OMat) gave DFT its first guesses. It also pushed the atoms around this vacancy to look for other minima, and the lowest that it reached in that way led DFT to the form that counts. Such a search can miss a still lower one. 12 further starting structures for DFT had a new bond between two of the vacancy's anions. Those gave no clearly lower form. Also relaxed: In2 from a pushed guess, 0.23 eV higher (its largest move is N's 2.27 Å, its shortest new contact is N–N at 1.17 Å and its highest filled level lies about 1.4 eV above the valence band); In1 from a starting structure with bonded anions, 0.51 eV higher (its largest move is N's 2.18 Å, its shortest new contact is N–N at 1.19 Å and its highest filled level lies about 1.3 eV above the valence band); In2 from a starting structure with bonded anions, 0.60 eV higher (its largest move is N's 2.26 Å, its shortest new contact is N–N at 1.16 Å and its highest filled level lies about 1.5 eV above the valence band); In1 from a starting structure with bonded anions, 0.60 eV higher; In3 from a pushed guess, 0.66 eV higher; In3 from a starting structure with bonded anions, 0.77 eV higher; In3 from a starting structure with bonded anions, 0.92 eV higher; In2 from a starting structure with bonded anions, 1.15 eV higher; In2 from the undistorted crystal, 1.37 eV higher; In1 from the undistorted crystal, 1.48 eV higher; In3 from the undistorted crystal, 1.60 eV higher; In1 from a starting structure with bonded anions, 1.64 eV higher; and 4 more.", "The remaining notes are on the crystal's structure and ground state.", "At its size, the gap in r²SCAN is typically 20 to 40% too narrow, by our tests, and can be under half the real one."]}, "run_times": {"this_property": ["The learned potential PET-OMat, relaxations of a supercell with a vacancy (71 atoms, 3 defect positions): 56 s on 16 vCPUs (AMD EPYC).", "r²SCAN relaxation in a fixed cell, 37 runs (16 k-points): from 46 s (71 atoms, 5 steps) to 4.0 min (71 atoms, 23 steps) on 16 vCPUs (AMD EPYC), summing to 71 min.", "r²SCAN single point, 44 runs (71 atoms): from 26 s (16 k-points) to 95 s (48 k-points) on 16 vCPUs (AMD EPYC), summing to 44 min.", "r²SCAN single point, 3 runs: from 9 s (8 atoms, 144 k-points) to 6.4 min (71 atoms, 16 k-points, spin-polarised) on 4 vCPUs, summing to 6.8 min.", "Together these used 31 vCPU-hours.", "Its runs, timed or not, include those on the perfect crystal, but not any shared ones behind its element's energy."]}}